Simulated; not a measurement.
{"material": "amorphous HfO₂ on InP", "family": "amorphous insulators on silicon, germanium and other cubic channels", "design": {"channel": "InP", "host": "Hf", "guest": null, "share": 0.5, "nitrogen": 0}, "what": "one periodic stack of amorphous HfO₂ and InP(001), with two interfaces", "formula": "Hf46In48O104P40", "method": "A stack is periodic, with two abrupt interfaces on InP(001), and has no native oxide, interlayer, hydrogen or fixed charge. Both of the channel's faces end in In. The insulator has just enough extra anions to take the electrons of the faces' cut bonds. The insulator was melted and quenched between the faces by the learned potential PET-MAD, with every mass set to 25 u, under restraints that keep the channel whole, its back bonds free of anions, the anions apart and the film unpolarised. Then r²SCAN relaxed it for up to about eight steps at one k-point, with the channel's inner planes held, and lined up the two sides by the potentials at their atoms. The insulator's edges are medians over 6 cells of the glass alone, which PET-MAD quenched and r²SCAN relaxed. They are from PBE0 with 1/ε∞ of exact exchange, in one snapshot of PET-MAD's zero-point and 300 K vibrations. The channel's edges are HSE06's at r²SCAN's lattice, with the valence edge raised as spin–orbit coupling raises r²SCAN's. The code is our DFT code, but for the channel's lattice and spin–orbit shift and the glass's ε∞, which are VASP's.", "check_against_measurements": {"summary": "This method failed its check, against internal photoemission from one group on 12 channels and photoemission from seven groups on silicon. Between channels, a change in the insulator's conduction edge over the channel's valence edge was 0.68 eV off (root mean square), where 0.5 was allowed and predicting no change gives 0.70. A change of insulator was 0.69 eV off for electrons, against 0.64, and 0.87 for holes, against 0.92. Without silica, both were about twice as far off as predicting no change. Against internal photoemission, the conduction edges of insulators other than silica lay 0.5 eV too low on silicon, on average, and 0.5 eV too high on germanium. Barriers for holes were 0.7 eV too high on average, and Al₂O₃'s and HfO₂'s on silicon 0.9 to 2.3 eV too high. Nine of the alloy channels weren't compared, SiGe among them. The channel's gap, which the barrier for electrons subtracts, is unchecked, as are the density, the permittivity and the bonds.", "properties": {}}, "caveats": ["The potential feels no long-range field, and it sets where the ions near the interface end up, and so the interface's dipole. Melting eight pairs again in r²SCAN moved their mean barriers by up to 0.7 eV, and the standard errors leave that out.", "A stack has a gap if r²SCAN gives it over 0.3 eV at its one k-point. The others are averaged in, and the mean is unsound if they are the majority.", "By our own rule, a cell is partly crystallised if its cations' strongest Bragg peak is over half a perfect crystal's. Glassy ones have 0.15 to 0.4 of it, and some lie between.", "The hybrid's gaps of these glasses can miss those of real films by about 2 eV either way. Silica's is 9.9 eV against a measured 8.9 (Afanas'ev and Stesmans, 2000)."], "this_stack": {"electron_barrier_ev": 2.567, "hole_barrier_ev": 2.338, "r2scan_gap_at_one_k_point_ev": 1.732}, "mean_of_all_stacks": {"electron_barrier_ev": 2.655, "hole_barrier_ev": 2.249, "percent_with_a_gap": 100.0}, "partly_crystallised": false, "strongest_bragg_peak_of_the_cations": 0.232, "mean_atom_of_the_channel_faces": {"bonds_to_insulator_anions": 2.312, "bonds_to_insulator_cations": 0.062, "bonds_along_the_face": 0.0, "share_with_under_four_bonds": 0.0}, "largest_force_left_ev_angstrom": 0.341, "quench_ps": 13.8, "structure_from_learned_potential": {"lattice_angstrom": [[11.81, 0.0, 0.0], [0.0, 11.81, 0.0], [0.0, 0.0, 31.588]], "sites_fractional": [["In", 0.9959, 0.0241, 0.469], ["In", 0.2663, 0.2625, 0.4587], ["In", 0.9904, 0.491, 0.468], ["In", 0.2596, 0.7653, 0.4623], ["In", 0.5021, 0.9898, 0.4616], ["In", 0.7481, 0.2529, 0.4659], ["In", 0.4961, 0.4838, 0.4734], ["In", 0.7754, 0.7907, 0.4756], ["P", 0.1201, 0.3745, 0.419], ["P", 0.3791, 0.1227, 0.417], ["P", 0.1192, 0.8863, 0.4229], ["P", 0.3791, 0.6189, 0.4241], ["P", 0.6235, 0.3793, 0.4207], ["P", 0.8714, 0.1314, 0.4187], ["P", 0.6342, 0.8665, 0.4205], ["P", 0.8731, 0.6366, 0.4271], ["In", 0.0008, 0.2503, 0.3722], ["In", 0.2487, 0.0002, 0.3734], ["In", 0.9987, 0.7525, 0.3759], ["In", 0.2503, 0.5006, 0.3744], ["In", 0.503, 0.2527, 0.3733], ["In", 0.7493, 0.9995, 0.3734], ["In", 0.5006, 0.7449, 0.3748], ["In", 0.7522, 0.5071, 0.3763], ["P", 0.125, 0.125, 0.3271], ["P", 0.375, 0.375, 0.3271], ["P", 0.125, 0.625, 0.3271], ["P", 0.375, 0.875, 0.3271], ["P", 0.625, 0.125, 0.3271], ["P", 0.875, 0.375, 0.3271], ["P", 0.625, 0.625, 0.3271], ["P", 0.875, 0.875, 0.3271], ["In", 0.0, 0.0, 0.2804], ["In", 0.25, 0.25, 0.2804], ["In", 0.0, 0.5, 0.2804], ["In", 0.25, 0.75, 0.2804], ["In", 0.5, 0.0, 0.2804], ["In", 0.75, 0.25, 0.2804], ["In", 0.5, 0.5, 0.2804], ["In", 0.75, 0.75, 0.2804], ["P", 0.125, 0.375, 0.2337], ["P", 0.375, 0.125, 0.2337], ["P", 0.125, 0.875, 0.2337], ["P", 0.375, 0.625, 0.2337], ["P", 0.625, 0.375, 0.2337], ["P", 0.875, 0.125, 0.2337], ["P", 0.625, 0.875, 0.2337], ["P", 0.875, 0.625, 0.2337], ["In", 0.0, 0.25, 0.1869], ["In", 0.25, 0.0, 0.1869], ["In", 0.0, 0.75, 0.1869], ["In", 0.25, 0.5, 0.1869], ["In", 0.5, 0.25, 0.1869], ["In", 0.75, 0.0, 0.1869], ["In", 0.5, 0.75, 0.1869], ["In", 0.75, 0.5, 0.1869], ["P", 0.125, 0.125, 0.1402], ["P", 0.375, 0.375, 0.1402], ["P", 0.125, 0.625, 0.1402], ["P", 0.375, 0.875, 0.1402], ["P", 0.625, 0.125, 0.1402], ["P", 0.875, 0.375, 0.1402], ["P", 0.625, 0.625, 0.1402], ["P", 0.875, 0.875, 0.1402], ["In", 0.9951, 0.0083, 0.0931], ["In", 0.2499, 0.2478, 0.0917], ["In", 0.0011, 0.4997, 0.0908], ["In", 0.2588, 0.739, 0.0957], ["In", 0.4963, 0.003, 0.0931], ["In", 0.75, 0.2559, 0.0915], ["In", 0.506, 0.4991, 0.093], ["In", 0.7488, 0.7472, 0.0911], ["P", 0.1462, 0.387, 0.0426], ["P", 0.3686, 0.1174, 0.0423], ["P", 0.1244, 0.8665, 0.0571], ["P", 0.3881, 0.6278, 0.0474], ["P", 0.6327, 0.385, 0.0418], ["P", 0.8853, 0.1454, 0.0434], ["P", 0.6235, 0.8833, 0.045], ["P", 0.8599, 0.6098, 0.0418], ["In", 0.0031, 0.2898, 0.9967], ["In", 0.2421, 0.9676, 0.004], ["In", 0.9909, 0.7525, 0.012], ["In", 0.3012, 0.4889, 0.9943], ["In", 0.5049, 0.2487, 0.0025], ["In", 0.7535, 0.0127, 0.0027], ["In", 0.4862, 0.7795, 0.998], ["In", 0.7541, 0.483, 0.9795], ["O", 0.6161, 0.8208, 0.9326], ["O", 0.4058, 0.2294, 0.8435], ["O", 0.747, 0.4793, 0.7659], ["Hf", 0.1506, 0.3391, 0.6312], ["Hf", 0.0625, 0.4962, 0.7159], ["O", 0.3882, 0.3556, 0.4931], ["Hf", 0.1289, 0.9064, 0.8444], ["Hf", 0.9431, 0.842, 0.6623], ["O", 0.3617, 0.6049, 0.7142], ["Hf", 0.5519, 0.37, 0.6477], ["O", 0.1424, 0.6417, 0.5914], ["Hf", 0.612, 0.1103, 0.5431], ["O", 0.3189, 0.7505, 0.6491], ["O", 0.7, 0.3482, 0.695], ["Hf", 0.1898, 0.1965, 0.7311], ["Hf", 0.353, 0.8808, 0.5479], ["O", 0.6756, 0.683, 0.5997], ["O", 0.0257, 0.429, 0.7739], ["Hf", 0.8389, 0.6428, 0.6144], ["O", 0.4551, 0.6654, 0.9504], ["O", 0.4748, 0.7496, 0.5744], ["O", 0.9983, 0.8427, 0.7227], ["O", 0.0248, 0.4079, 0.8528], ["Hf", 0.9662, 0.9034, 0.9353], ["O", 0.8136, 0.4561, 0.8605], ["O", 0.6193, 0.53, 0.5201], ["O", 0.4647, 0.04, 0.8068], ["O", 0.0355, 0.2475, 0.9315], ["Hf", 0.141, 0.1138, 0.5598], ["Hf", 0.1385, 0.1195, 0.9134], ["Hf", 0.5632, 0.6783, 0.9018], ["O", 0.9177, 0.4198, 0.9626], ["O", 0.9902, 0.8931, 0.8016], ["O", 0.9436, 0.6449, 0.8205], ["Hf", 0.2884, 0.7152, 0.7596], ["Hf", 0.1639, 0.3981, 0.8153], ["O", 0.5208, 0.954, 0.5362], ["O", 0.9889, 0.6622, 0.6586], ["O", 0.6325, 0.1478, 0.9754], ["O", 0.4344, 0.6939, 0.7918], ["O", 0.1294, 0.5505, 0.4991], ["O", 0.8543, 0.3979, 0.4922], ["Hf", 0.4278, 0.1269, 0.6229], ["O", 0.0637, 0.7793, 0.9535], ["Hf", 0.7581, 0.4356, 0.5449], ["Hf", 0.6504, 0.426, 0.879], ["O", 0.4111, 0.3212, 0.6203], ["O", 0.0289, 0.1528, 0.7453], ["O", 0.266, 0.1848, 0.5972], ["O", 0.5803, 0.1884, 0.7637], ["O", 0.722, 0.8319, 0.5375], ["O", 0.2732, 0.538, 0.7911], ["O", 0.3424, 0.146, 0.7525], ["Hf", 0.6877, 0.8575, 0.7075], ["O", 0.4764, 0.4427, 0.7836], ["O", 0.6734, 0.5623, 0.9248], ["O", 0.5779, 0.0246, 0.6058], ["Hf", 0.6112, 0.8513, 0.5872], ["Hf", 0.9165, 0.3531, 0.9011], ["O", 0.2046, 0.3793, 0.7414], ["Hf", 0.1588, 0.6738, 0.65], ["Hf", 0.228, 0.5729, 0.5468], ["Hf", 0.387, 0.3251, 0.9002], ["O", 0.4855, 0.47, 0.8865], ["O", 0.7351, 0.3502, 0.9291], ["Hf", 0.7112, 0.9071, 0.893], ["O", 0.9996, 0.1491, 0.5181], ["Hf", 0.412, 0.5501, 0.8349], ["O", 0.1391, 0.651, 0.7284], ["O", 0.7272, 0.2583, 0.5343], ["O", 0.1898, 0.7964, 0.8834], ["O", 0.6528, 0.0663, 0.869], ["O", 0.7589, 0.9158, 0.6164], ["Hf", 0.7102, 0.0634, 0.6477], ["Hf", 0.893, 0.1914, 0.5711], ["O", 0.8298, 0.1801, 0.6367], ["O", 0.8273, 0.9578, 0.6891], ["O", 0.1731, 0.023, 0.7053], ["O", 0.7511, 0.7476, 0.759], ["O", 0.2217, 0.2483, 0.6744], ["O", 0.5856, 0.2027, 0.6433], ["Hf", 0.3467, 0.316, 0.5562], ["O", 0.3966, 0.5109, 0.5514], ["Hf", 0.0516, 0.9913, 0.7508], ["Hf", 0.7627, 0.6027, 0.7172], ["O", 0.4708, 0.1896, 0.5594], ["O", 0.3389, 0.8432, 0.7231], ["Hf", 0.3058, 0.1086, 0.8165], ["O", 0.3697, 0.8917, 0.4831], ["Hf", 0.2844, 0.7203, 0.9265], ["O", 0.3329, 0.846, 0.9703], ["O", 0.5684, 0.8818, 0.7559], ["O", 0.227, 0.5784, 0.9472], ["Hf", 0.3579, 0.4533, 0.7381], ["Hf", 0.4913, 0.0459, 0.7405], ["Hf", 0.5392, 0.583, 0.5768], ["O", 0.6203, 0.1148, 0.4809], ["O", 0.7751, 0.0659, 0.5595], ["O", 0.394, 0.6799, 0.8759], ["O", 0.4079, 0.3642, 0.9646], ["O", 0.5936, 0.5947, 0.8384], ["O", 0.3499, 0.9657, 0.6092], ["O", 0.0463, 0.2405, 0.597], ["O", 0.596, 0.651, 0.7178], ["O", 0.2386, 0.0324, 0.8677], ["O", 0.8035, 0.5208, 0.6603], ["Hf", 0.8699, 0.9176, 0.5629], ["Hf", 0.5626, 0.1741, 0.8316], ["O", 0.4933, 0.5542, 0.6393], ["O", 0.6342, 0.4349, 0.5954], ["Hf", 0.0095, 0.7346, 0.7735], ["O", 0.9841, 0.0304, 0.5853], ["O", 0.9088, 0.8954, 0.5], ["O", 0.4059, 0.0503, 0.6816], ["O", 0.4857, 0.3748, 0.7083], ["Hf", 0.6159, 0.3591, 0.7563], ["O", 0.6304, 0.0272, 0.7017], ["O", 0.5638, 0.2621, 0.8938], ["O", 0.8544, 0.5659, 0.5604], ["O", 0.1649, 0.7668, 0.7981], ["O", 0.8542, 0.3572, 0.5925], ["O", 0.1732, 0.4977, 0.6641], ["O", 0.0296, 0.999, 0.885], ["O", 0.5713, 0.8251, 0.6593], ["O", 0.9245, 0.7873, 0.5983], ["O", 0.2128, 0.4122, 0.5779], ["O", 0.6445, 0.3271, 0.821], ["Hf", 0.6007, 0.7397, 0.794], ["O", 0.8448, 0.2141, 0.8832], ["O", 0.9264, 0.5937, 0.7396], ["O", 0.9975, 0.3717, 0.6751], ["O", 0.2286, 0.2208, 0.5203], ["O", 0.2096, 0.9718, 0.5416], ["O", 0.7857, 0.0237, 0.9356], ["O", 0.6246, 0.8107, 0.8495], ["Hf", 0.2798, 0.921, 0.6691], ["Hf", 0.4697, 0.6913, 0.6737], ["Hf", 0.8943, 0.4961, 0.8068], ["O", 0.8883, 0.8935, 0.9922], ["O", 0.1208, 0.8496, 0.6519], ["O", 0.117, 0.0243, 0.9626], ["O", 0.7961, 0.7409, 0.6762], ["O", 0.2891, 0.4249, 0.86], ["O", 0.1903, 0.2367, 0.8059], ["Hf", 0.839, 0.348, 0.6557], ["O", 0.8567, 0.8341, 0.8954], ["Hf", 0.7079, 0.1751, 0.918], ["O", 0.2779, 0.7314, 0.5276], ["O", 0.1845, 0.9986, 0.7905], ["O", 0.2749, 0.2136, 0.9191]]}, "structure_after_r2scan": {"lattice_angstrom": [[11.81, 0.0, 0.0], [0.0, 11.81, 0.0], [0.0, 0.0, 31.588]], "sites_fractional": [["In", 0.9906, 0.0134, 0.4702], ["In", 0.2587, 0.2529, 0.46], ["In", 0.9845, 0.4815, 0.4675], ["In", 0.2551, 0.757, 0.4625], ["In", 0.4984, 0.9819, 0.4622], ["In", 0.743, 0.2441, 0.4666], ["In", 0.4864, 0.4744, 0.4776], ["In", 0.7695, 0.7821, 0.4775], ["P", 0.1169, 0.3681, 0.419], ["P", 0.3764, 0.1174, 0.418], ["P", 0.1162, 0.8814, 0.4235], ["P", 0.377, 0.6118, 0.4252], ["P", 0.618, 0.3754, 0.423], ["P", 0.8695, 0.125, 0.4197], ["P", 0.6327, 0.8602, 0.4211], ["P", 0.8694, 0.6318, 0.428], ["In", 0.9965, 0.2452, 0.3722], ["In", 0.2458, 0.9968, 0.3736], ["In", 0.9952, 0.7488, 0.3761], ["In", 0.2473, 0.4965, 0.3748], ["In", 0.4998, 0.2496, 0.374], ["In", 0.7461, 0.9957, 0.3738], ["In", 0.4973, 0.7408, 0.3753], ["In", 0.7477, 0.5023, 0.3772], ["P", 0.125, 0.125, 0.3271], ["P", 0.375, 0.375, 0.3271], ["P", 0.125, 0.625, 0.3271], ["P", 0.375, 0.875, 0.3271], ["P", 0.625, 0.125, 0.3271], ["P", 0.875, 0.375, 0.3271], ["P", 0.625, 0.625, 0.3271], ["P", 0.875, 0.875, 0.3271], ["In", 0.0, 0.0, 0.2804], ["In", 0.25, 0.25, 0.2804], ["In", 0.0, 0.5, 0.2804], ["In", 0.25, 0.75, 0.2804], ["In", 0.5, 0.0, 0.2804], ["In", 0.75, 0.25, 0.2804], ["In", 0.5, 0.5, 0.2804], ["In", 0.75, 0.75, 0.2804], ["P", 0.125, 0.375, 0.2337], ["P", 0.375, 0.125, 0.2337], ["P", 0.125, 0.875, 0.2337], ["P", 0.375, 0.625, 0.2337], ["P", 0.625, 0.375, 0.2337], ["P", 0.875, 0.125, 0.2337], ["P", 0.625, 0.875, 0.2337], ["P", 0.875, 0.625, 0.2337], ["In", 0.0, 0.25, 0.1869], ["In", 0.25, 0.0, 0.1869], ["In", 0.0, 0.75, 0.1869], ["In", 0.25, 0.5, 0.1869], ["In", 0.5, 0.25, 0.1869], ["In", 0.75, 0.0, 0.1869], ["In", 0.5, 0.75, 0.1869], ["In", 0.75, 0.5, 0.1869], ["P", 0.125, 0.125, 0.1402], ["P", 0.375, 0.375, 0.1402], ["P", 0.125, 0.625, 0.1402], ["P", 0.375, 0.875, 0.1402], ["P", 0.625, 0.125, 0.1402], ["P", 0.875, 0.375, 0.1402], ["P", 0.625, 0.625, 0.1402], ["P", 0.875, 0.875, 0.1402], ["In", 0.9942, 0.0112, 0.0937], ["In", 0.2474, 0.2494, 0.0913], ["In", 1.0, 0.4999, 0.0902], ["In", 0.2567, 0.7426, 0.0953], ["In", 0.4969, 0.003, 0.0919], ["In", 0.7489, 0.2558, 0.0901], ["In", 0.5022, 0.5031, 0.093], ["In", 0.7485, 0.7456, 0.0909], ["P", 0.1459, 0.3907, 0.0418], ["P", 0.3632, 0.1171, 0.0422], ["P", 0.1285, 0.878, 0.057], ["P", 0.3892, 0.6355, 0.0468], ["P", 0.6275, 0.3884, 0.0425], ["P", 0.8893, 0.147, 0.0418], ["P", 0.6274, 0.8824, 0.0441], ["P", 0.8591, 0.6101, 0.0408], ["In", 0.0072, 0.2934, 0.9932], ["In", 0.2366, 0.9754, 0.9984], ["In", 0.9967, 0.7552, 0.0157], ["In", 0.3046, 0.4957, 0.9937], ["In", 0.4945, 0.2541, 0.0038], ["In", 0.7747, 0.9971, 0.0034], ["In", 0.4863, 0.7864, 0.994], ["In", 0.7428, 0.481, 0.9784], ["O", 0.6096, 0.8116, 0.9352], ["O", 0.3969, 0.2306, 0.8406], ["O", 0.7375, 0.4697, 0.7661], ["Hf", 0.1275, 0.3453, 0.6322], ["Hf", 0.0205, 0.5137, 0.7094], ["O", 0.38, 0.3427, 0.4954], ["Hf", 0.12, 0.9086, 0.8402], ["Hf", 0.9248, 0.8358, 0.6637], ["O", 0.3435, 0.5856, 0.7139], ["Hf", 0.5414, 0.3572, 0.6501], ["O", 0.127, 0.6244, 0.5891], ["Hf", 0.6111, 0.0969, 0.544], ["O", 0.3083, 0.7348, 0.6448], ["O", 0.6862, 0.34, 0.6957], ["Hf", 0.1895, 0.1747, 0.722], ["Hf", 0.3504, 0.8661, 0.5476], ["O", 0.6687, 0.6705, 0.6028], ["O", 0.0271, 0.4368, 0.7681], ["Hf", 0.8295, 0.6304, 0.617], ["O", 0.4375, 0.6631, 0.9508], ["O", 0.4729, 0.7349, 0.574], ["O", 0.9913, 0.8373, 0.7217], ["O", 0.0041, 0.4019, 0.8483], ["Hf", 0.0044, 0.8844, 0.9293], ["O", 0.8005, 0.4544, 0.8584], ["O", 0.6154, 0.5138, 0.5238], ["O", 0.4555, 0.0354, 0.8082], ["O", 0.0397, 0.2581, 0.928], ["Hf", 0.1378, 0.0965, 0.5618], ["Hf", 0.1342, 0.1308, 0.9026], ["Hf", 0.5445, 0.6759, 0.9025], ["O", 0.9058, 0.4159, 0.962], ["O", 0.977, 0.8942, 0.7992], ["O", 0.9463, 0.64, 0.8228], ["Hf", 0.2732, 0.6988, 0.7585], ["Hf", 0.1517, 0.379, 0.817], ["O", 0.5179, 0.9421, 0.5371], ["O", 0.979, 0.6479, 0.6625], ["O", 0.6227, 0.1619, 0.9776], ["O", 0.4169, 0.6907, 0.7927], ["O", 0.1262, 0.534, 0.499], ["O", 0.8493, 0.3899, 0.4932], ["Hf", 0.4272, 0.1096, 0.6227], ["O", 0.0971, 0.7656, 0.9618], ["Hf", 0.7556, 0.4225, 0.5463], ["Hf", 0.6376, 0.4262, 0.8773], ["O", 0.4078, 0.3048, 0.6197], ["O", 0.0269, 0.1565, 0.7382], ["O", 0.2694, 0.1569, 0.5969], ["O", 0.5726, 0.1803, 0.7643], ["O", 0.7185, 0.8196, 0.5405], ["O", 0.259, 0.5297, 0.7904], ["O", 0.3318, 0.1274, 0.7527], ["Hf", 0.6705, 0.85, 0.7088], ["O", 0.4664, 0.4399, 0.7845], ["O", 0.6586, 0.5625, 0.9241], ["O", 0.5768, 0.0104, 0.6073], ["Hf", 0.605, 0.8378, 0.5899], ["Hf", 0.9011, 0.3513, 0.9005], ["O", 0.2241, 0.3211, 0.7596], ["Hf", 0.1482, 0.6683, 0.6461], ["Hf", 0.2231, 0.559, 0.5462], ["Hf", 0.377, 0.32, 0.8995], ["O", 0.4715, 0.4681, 0.8864], ["O", 0.7213, 0.3527, 0.9273], ["Hf", 0.7099, 0.9016, 0.8963], ["O", 0.993, 0.1333, 0.5206], ["Hf", 0.392, 0.549, 0.8362], ["O", 0.1197, 0.6462, 0.7311], ["O", 0.7277, 0.2444, 0.5359], ["O", 0.1405, 0.8031, 0.8883], ["O", 0.6446, 0.0608, 0.8703], ["O", 0.7583, 0.9012, 0.6208], ["Hf", 0.707, 0.0545, 0.6491], ["Hf", 0.8912, 0.1782, 0.5733], ["O", 0.8273, 0.1709, 0.6392], ["O", 0.8181, 0.9543, 0.6932], ["O", 0.1606, 0.0086, 0.7017], ["O", 0.7268, 0.7429, 0.7613], ["O", 0.218, 0.2646, 0.6724], ["O", 0.5825, 0.1907, 0.6437], ["Hf", 0.3397, 0.2964, 0.5579], ["O", 0.3934, 0.5018, 0.5514], ["Hf", 0.0317, 0.9928, 0.7478], ["Hf", 0.7416, 0.5968, 0.7207], ["O", 0.4714, 0.1778, 0.5589], ["O", 0.3305, 0.8198, 0.7184], ["Hf", 0.2944, 0.1083, 0.8167], ["O", 0.3662, 0.8821, 0.4833], ["Hf", 0.2567, 0.7217, 0.9292], ["O", 0.3301, 0.8497, 0.9682], ["O", 0.55, 0.8774, 0.7563], ["O", 0.2208, 0.5699, 0.9455], ["Hf", 0.3437, 0.434, 0.7419], ["Hf", 0.4823, 0.0404, 0.742], ["Hf", 0.5348, 0.5695, 0.5793], ["O", 0.6201, 0.1031, 0.482], ["O", 0.7718, 0.0522, 0.5645], ["O", 0.3669, 0.6791, 0.8763], ["O", 0.3985, 0.3642, 0.9637], ["O", 0.5746, 0.5948, 0.8394], ["O", 0.353, 0.9453, 0.6091], ["O", 0.0458, 0.225, 0.5987], ["O", 0.5774, 0.641, 0.7192], ["O", 0.244, 0.0111, 0.8642], ["O", 0.8016, 0.5141, 0.666], ["Hf", 0.8664, 0.9043, 0.5649], ["Hf", 0.5532, 0.1662, 0.8324], ["O", 0.4829, 0.5407, 0.6407], ["O", 0.6386, 0.4229, 0.601], ["Hf", 0.0016, 0.734, 0.7748], ["O", 0.9812, 0.0143, 0.5883], ["O", 0.9032, 0.8858, 0.5018], ["O", 0.3908, 0.0428, 0.6813], ["O", 0.4718, 0.3614, 0.71], ["Hf", 0.6042, 0.3522, 0.7578], ["O", 0.6174, 0.0176, 0.7011], ["O", 0.5497, 0.2581, 0.8935], ["O", 0.8493, 0.5528, 0.5637], ["O", 0.1598, 0.7707, 0.798], ["O", 0.8558, 0.345, 0.5927], ["O", 0.1533, 0.4982, 0.6667], ["O", 0.0245, 0.0032, 0.8793], ["O", 0.5583, 0.8105, 0.6605], ["O", 0.9166, 0.7719, 0.6008], ["O", 0.2083, 0.4004, 0.5798], ["O", 0.6341, 0.3208, 0.8215], ["Hf", 0.5814, 0.74, 0.7975], ["O", 0.8383, 0.2053, 0.8897], ["O", 0.9025, 0.6034, 0.7442], ["O", 0.9803, 0.3665, 0.6733], ["O", 0.2206, 0.2054, 0.5215], ["O", 0.2046, 0.954, 0.5429], ["O", 0.7542, 0.019, 0.9394], ["O", 0.6124, 0.8088, 0.8526], ["Hf", 0.2716, 0.9055, 0.6666], ["Hf", 0.4517, 0.6771, 0.6757], ["Hf", 0.8935, 0.4937, 0.8064], ["O", 0.9132, 0.8912, 0.9846], ["O", 0.1104, 0.8379, 0.6505], ["O", 0.1184, 0.0203, 0.9522], ["O", 0.7853, 0.7344, 0.6795], ["O", 0.2745, 0.4206, 0.8602], ["O", 0.1629, 0.2178, 0.8367], ["Hf", 0.822, 0.3397, 0.655], ["O", 0.861, 0.8384, 0.898], ["Hf", 0.6901, 0.1731, 0.9204], ["O", 0.2735, 0.7176, 0.5279], ["O", 0.1614, 0.0142, 0.7876], ["O", 0.2807, 0.1954, 0.9195]]}, "definitions": "The barrier for holes is the channel's valence edge less the insulator's, and that for electrons is the insulator's conduction edge less the channel's. By our own rule, the glass's valence edge passes over one filled level for every 20 anions, which in oxides usually puts it 0.2 to 0.7 eV under the highest, and with nitrogen can put it further. Its conduction edge passes over up to as many empty levels that are spread over fewer than ten atoms.", "run_times": ["r²SCAN and HSE06 on the channel's crystal in our DFT code (8 atoms): 28 s on 16 vCPUs (AMD EPYC).", "melt, quench and vibrations of the glass with PET-MAD, 6 runs (99 atoms): 858 to 1,550 s each on 4 vCPUs (AMD EPYC, Intel Xeon).", "r²SCAN relaxation of the glass in our DFT code, 6 runs (99 atoms): 121 to 575 s each on 16 vCPUs (AMD EPYC, Intel Xeon).", "levels of the glass in our DFT code, once with HSE06 and twice with dielectric-dependent PBE0, 6 runs (99 atoms): 457 to 883 s each on 16 vCPUs (AMD EPYC, Intel Xeon).", "melt and quench of the insulator on the channel with PET-MAD, 10 runs (238 atoms): 680 to 1,506 s each on 16 vCPUs (AMD EPYC, Intel Xeon).", "r²SCAN relaxation of the stack in our DFT code, 10 runs (238 atoms): 224 to 832 s each on 16 vCPUs (AMD EPYC, Intel Xeon)."]}